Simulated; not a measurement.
{"formula": "Li2GeO3", "space_group": "Cmc2_1", "property": "the elastic constants, and the bulk, shear and Young's moduli", "method": {"name": "small strains, starting from the crystal as relaxed in rVV10", "program": "VASP 6.6.1", "run_in": "rVV10", "as_run": ["VASP strained the relaxed crystal, in rVV10."], "in_general": "The cell is strained slightly along each independent direction, its atoms are relaxed, and the elastic constants are read from the stresses, in the ground state's own method and magnetic order. The moduli are Hill's means for a dense polycrystal at 0 K. They say how a perfect crystal gives at first, and nothing of when it yields or breaks. Our DFT code, VASP or ABINIT gives the forces and stresses, and our own scripts fit the constants to them. Outside our DFT code they also relax the atoms, and they correct VASP's stress for its cutoff."}, "notes": ["VASP strained the relaxed crystal, in rVV10."], "values": {"bulk_modulus_in_GPa": 74, "shear_modulus_in_GPa": 41, "Young's_modulus_in_GPa": 104}, "structure": {"cell": {"a": 9.64, "b": 5.488, "c": 4.933}, "sites": [["Li", "8b", 0.1751, 0.1591, 0], ["Ge", "4a", 0, 0.319, 0.49], ["O", "4a", 0, 0.3604, 0.8644], ["O", "8b", 0.1554, 0.179, 0.3938]], "relaxed_in": "rVV10", "starting_structure": "a measured one from the Crystallography Open Database"}, "notes_on_the_results": {"notes": ["Elastic constants in GPa (atoms relaxed under strains of about 1%, x along a and y in the plane of a and b): C₁₁ = 129, C₁₂ = 47.9, C₁₃ = 47.7, C₂₂ = 121, C₂₃ = 44.9, C₃₃ = 135, C₄₄ = 48.6, C₅₅ = 41.3, C₆₆ = 35.9.", "A polycrystal, by Hill's mean: bulk modulus 74.0 GPa, shear modulus 41.3 GPa, Young's modulus 104 GPa, Poisson's ratio 0.26."]}, "run_times": {"this_calculation": ["The learned potential PET-OMat, finite-difference Hessian to precondition DFT's relaxation, 7 runs (12 atoms): 9 to 14 s each on 4 vCPUs (AMD EPYC), summing to 87 s.", "VASP, rVV10 relaxation in a fixed cell for the elastic constants, 7 runs (12 atoms, 144 k-points): from 1.7 min (2 steps) to 2.8 min (3 steps) on 16 vCPUs, summing to 17 min.", "Together these used 4.5 vCPU-hours."]}}